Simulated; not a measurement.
{"formula": "Na4NiRhO6", "space_group": "C2", "property": "orbital make-up of the electronic states", "method": {"name": "r²SCAN+U (U = 2.4 eV on Ni), with Löwdin's projections of the states", "program": "our DFT code", "known_error": "In our tests on eleven compounds of Cr to Ni, VASP's U, which acts on other orbitals than our DFT code's, gave the d states 1 to 9 points more of the valence edge, in one made the lowest empty state another band's, and moved the d states' centre up by up to 0.4 eV and the anion's p down by up to 0.6 in the five where those were compared, while another choice of orbitals often changes a share by 10 to 60% of itself."}, "notes": ["Our DFT code projects the states on free atoms' orbitals, made orthogonal by Löwdin's method, and our own script averages over energy, so counts and shares are approximate.", "A shell's centre is the mean energy of the middle 80% of its filled states, over all its element's atoms, and its marks are the means around their 10% and 90% points. Its count includes its share of the bonds, so a formally empty shell has one too.", "What a shell has below the lowest energy that is counted, as in the 2s bands of N, O and F, is left out, so its count can be short.", "Energies are from the valence-band top, and states are counted down to −12 eV. A shell may have gaps between its marks, so its centre is a mean and needn't be a level. Weight in a distant band can pull a mark far out, and the centre too.", "The U lowers the filled states of the shell that it acts on and raises the empty ones, so these figures depend on its size.", "The shares of the highest filled and the lowest empty state are means over any states that are degenerate with them. Those within 0.3 eV can differ, since a flatter band nearby can outweigh that state.", "The rest of the states lies in shells that aren't named, such as most elements' outer s, or in no orbital, as between the atoms. Most metals' empty p shells aren't projected on, so their neighbours' counts and shares take in part of that weight.", "The remaining notes are on the crystal's structure and ground state.", "r²SCAN+U can choose the wrong magnetic order, or give one to a crystal that really has none."], "caution": "The crystal's structure or ground state is in some doubt; see the notes after the results.", "values": {"filled_shells": {"Ni 3d": {"electrons_per_atom": 8.1, "centre_eV": -3.31, "lower_mark_eV": -5.3, "upper_mark_eV": -1.2}, "Rh 4d": {"electrons_per_atom": 6.7, "centre_eV": -4.16, "lower_mark_eV": -6.0, "upper_mark_eV": -0.5}, "O 2p": {"electrons_per_atom": 5.0, "centre_eV": -2.7, "lower_mark_eV": -5.4, "upper_mark_eV": -0.8}}, "shares_within_0.3_eV_of_the_valence_band_top_percent": {"O 2p": 61, "Rh 4d": 26, "Ni 3d": 10, "the rest": 4}, "shares_within_0.3_eV_of_the_conduction_band_bottom_percent": {"O 2p": 50, "Rh 4d": 37, "Ni 3d": 8, "the rest": 5}, "shares_of_the_highest_filled_state_percent": {"O 2p": 60, "Rh 4d": 29, "Ni 3d": 8, "the rest": 3}, "shares_of_the_lowest_empty_state_percent": {"Rh 4d": 53, "O 2p": 41, "Ni 3d": 1, "the rest": 5}, "other_spins_edge_below_the_valence_band_top_eV": 0.22, "other_spins_edge_above_the_conduction_band_bottom_eV": 2.11, "top_and_bottom_have_opposite_spins": false}, "structure": {"cell": {"a": 5.349, "b": 9.171, "c": 5.584, "beta": 109.24}, "sites": [["Na", "2a", 0, 0, 0], ["Na", "2a", 0, 0.317, 0], ["Na", "2a", 0, 0.661, 0], ["Na", "2b", 0, 0.1575, 0.5], ["Ni", "2b", 0, 0.825, 0.5], ["Rh", "2b", 0, 0.489, 0.5], ["O", "4c", 0.1998, 0.656, 0.7058], ["O", "4c", 0.2556, 0.8466, 0.2929], ["O", "4c", 0.256, 0.9744, 0.7052]], "relaxed_in": "r²SCAN+U (U = 2.4 eV on Ni)", "starting_structure": "a guess, made by putting other elements into another crystal's structure, and relaxing or resizing it with learned potentials"}, "ground_state": {"method": "r²SCAN+U", "program": "our DFT code", "energy_above_hull_meV_per_atom": 26, "magnetic_order": "ferrimagnetic"}, "notes_on_the_results": {"notes": ["The remaining notes are on the crystal's structure and ground state.", "A distortion to a lower symmetry strains the crystal by up to 1.1% and shifts atoms by up to 0.06 Å, which is averaged out in the structure that is given.", "The electrons with a U may settle in several states, and this is the lowest that a search found in this cell.", "The crystal has moments on Rh, which has no U, and in our tests on such compounds the gap in r²SCAN+U was typically a third of HSE06's.", "The ground state leaves out spin–orbit coupling, which is strong on Rh, and can change or remove the moments, and with them the order and any gap."]}, "run_times": {"this_property": ["Our DFT code, r²SCAN+U single point with density of states (24 atoms, 120 k-points, 770-point k-mesh for the density of states, spin-polarised): 4.5 min on 16 vCPUs (AMD EPYC)."]}}